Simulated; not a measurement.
{"subject": "A step of wet etching: the Si–N bond of SiF₃–N(SiH₃)₂, attacked in water by H₃O⁺ (hydrolysis), with 6 further water molecules", "context": "The cluster is a free molecule that stands for one site of silicon nitride, with no lattice to hold it. The etchant is met in acid baths. Clusters and etchants are crossed systematically, so this needn't be a workable etch, and one step's rate isn't a film's etch rate.", "cluster_smiles": "F[Si:1](F)(F)[N:2]([SiH3])[SiH3]", "etchant_smiles": "[OH3+:3]", "numbered_atoms": "1 is the centre, 2 leaves it, and 3 or an atom like it attacks. Protons on N, O, S and halogens are free to move, so the names are of the starting forms.", "total_charge": 1, "method": {"search": "A learned potential (OrbMol-v2), with a correction for the solvent that we fitted to DFT, searched at random for the complexes, intermediates and saddles, with protons passing directly or by way of the other molecules. It kept only paths on which the named etchant breaks the named bond, though a water may bind the centre too, and which leave the cluster's other bonds whole. So an attack by another of the molecules, on another bond or on a capping group may be faster. Most of that search ran on a quicker network that we taught to copy the potential, which then refined the lowest. All structures are closed shells, so no path by way of radicals, or of the solid's own electrons and holes, was searched.", "structures_and_vibrations": "B3LYP-D4 in PySCF, in a C-PCM continuum of water with SMD's radii (but at least 2 Å for metals), then converged the lowest candidates, followed each saddle downhill to both its ends by relaxations in short steps, and gave the vibrations, by differences of its forces. Its basis is def2-SVP on H to F, and def2-TZVP on heavier atoms without the main groups' f functions, with diffuse functions on N, chalcogens and halogens. Every structure, vibration and energy here is from DFT or beyond. ", "energies": "Final energies are single points by PySCF, in the def2-TZVPD basis with density fitting, in SMD's continuum of water at 25 °C, with SMD18's radii for Br and I and at least 2 Å for each metal. Elements past Kr have def2's scalar-relativistic core potentials, and there is no other relativity, no spin–orbit coupling and no counterpoise correction. The second continuum is C-PCM, with 1.2 times the van der Waals radii (1.32 Å for H, and at least 2.4 Å for metals) and no surface tensions. The values in a vacuum are on the same structures. There most ions with two or more negative charges don't bind their last electrons, which only the basis holds in. CCSD(T) is a composite estimate of its basis limit in a vacuum, with ωB97M-V's solvation energy added: Hartree–Fock in quadruple zeta, MP2's correlation extrapolated from triple and quadruple zeta (both by PySCF), and Psi4's DLPNO-CCSD(T) less its local MP2 in triple zeta, with its normal cut-offs, but for a tight one on pairs and looser ones on triples. The bases are jun-cc-pV(n+d)Z for H, B to F and Al to Cl, cc-pwCVnZ for the d block, and aug-cc-pwCVnZ less its highest diffuse shell for the heavier p block, with core potentials from Cu on. The d block's outer cores and the heavier p block's d shells are correlated, and other cores are frozen. On 14 small reactions of ours, the local approximation was 0.014 eV (0.6% of their mean size) from canonical CCSD(T) on average, and at most 0.04 eV (3%), and bound every complex a little too weakly.", "charges_and_bond_orders": "Charges, Wiberg's bond orders (both in intrinsic atomic orbitals) and frontier levels are ωB97M-V's in SMD. Atoms are numbered by their lines in that point's own structure, and angles are in degrees.", "free_energies": "A free energy adds to each method's energy the zero-point and thermal terms of a rigid rotor and harmonic oscillator, with Grimme's free-rotor entropy for soft modes, at 1 mol/L. Each state is the lowest arrangement that was found for it, with no symmetry number or entropy of conformers, so values are for one bond. Changes of conformer and of hydrogen bonds, the moves of protons away from an intermediate's centre or within the reactants' and products' complexes, and a metal's uptake of water are all taken to be fast.", "barriers_and_rates": "The barrier is the largest rise in free energy along the path, from the separate reactants, their complex, or any intermediate that is reached before that rise's top. B3LYP-D4, with estimated thermal terms, judges which minima off the path are so reached. But where such a minimum seemed deep enough to raise the barrier, and its way in lay within about 30 kJ/mol of that top, ωB97M-V at 25 °C settles it for all methods. Every method's barrier is along the path that is lowest by ωB97M-V, which needn't be its own lowest. Rates are Eyring's, with no tunnelling or recrossing. The continuum is that of pure water at 25 °C at every temperature, which is a rough stand-in for a hot or concentrated bath, and its own entropy is counted in the energy. Bringing molecules together costs a gas's entropy here, so a barrier from the separate reactants probably grows too fast with temperature, by roughly 15 kJ/mol in 100 K, and these rates give no reliable activation energy."}, "known_errors": "These calculations missed their check against measurements, in every method. On 31 measured rates of molecules in water, ωB97M-V's barriers are 13 kJ/mol (17%) off on average, which is over a hundredfold in rate. It orders 49 of 53 clearly different pairs of molecules' rates rightly, but its differences are about as far off as the measured ones are large. Against 19 etch rates of Si, Ge and their compounds, each taken as one site's barrier, it's 27 kJ/mol (30%) off, and orders only 16 of 21 clear pairs rightly, so it doesn't predict selectivities. Its 22 activation energies are 30 kJ/mol (51%) too low on average. No molecule tested an oxidation, fluoride's attack on Si, or any bond of Si or Ge but Si–O, and nothing tested HfO₂, ZrO₂, a low-k film or any III–V compound but AlN. For Si–N bonds, ωB97M-V's barriers are 38 kJ/mol (40%) too low on average against six etch rates of silicon nitride, and they wrongly make it faster than silica in dilute HF. H₃O⁺ has to stay beside the bond, and one of its own few waters attacks, so its barrier is probably higher than in a bath. Water's own path also runs in such a bath, so a barrier above water's doesn't mean that this etchant slows the step. In our own tests, three new searches in place of the one, with an earlier and less thorough way of following them up, moved 102 barriers by 4 kJ/mol (6%) on average, 13 of them by over 10, and by at most 26. Converging and vibrating the structures again in a triple-zeta basis on every atom moved 21 smaller cases' barriers by 1.2 kJ/mol (1.4%) on average, and by at most 4. The forces leave out the grid's response. Adding it, on a finer grid, moved 34 structures' free energies by 0.3 kJ/mol on average (0.4% of a typical barrier), and by at most 3.", "separate_reactants": {"about": "The zero of every level is the cluster alone at 1 mol/L, and the etchant together with its waters at 1 mol/L, each in the continuum. The etchant's waters are arranged as in a further search, for forms with fewer hydrogen bonds, whose softer vibrations lower the free energy. ", "cluster": {"centre": "Si2", "centre's_charge": 2.08, "centre's_neighbours": [{"atoms": "Si2–N5", "group": "N(Si)(Si), which leaves", "length_ang": 1.675, "bond_order": 0.83, "charge": -1.36, "hydrogen_bonds_accepted": 0}, {"atoms": "Si2–F1", "group": "F", "length_ang": 1.591, "bond_order": 0.66, "charge": -0.56, "hydrogen_bonds_accepted": 0, "angle_from_the_leaving_atom": 114}, {"atoms": "Si2–F3", "group": "F", "length_ang": 1.592, "bond_order": 0.65, "charge": -0.56, "hydrogen_bonds_accepted": 0, "angle_from_the_leaving_atom": 110}, {"atoms": "Si2–F4", "group": "F", "length_ang": 1.592, "bond_order": 0.66, "charge": -0.56, "hydrogen_bonds_accepted": 0, "angle_from_the_leaving_atom": 114}], "highest_filled_eV": -10.519, "lowest_empty_eV": 0.73}, "etchant_with_its_waters": {"molecules": "H₃O⁺ + 6 H₂O", "highest_filled_eV": -11.662, "imaginary_modes_counted_as_real_per_cm": ["61i", "9i"]}}, "mechanism": "associative: the centre takes a new group, and the bond breaks afterwards", "lowest_path_found": [{"point": "the reactants' complex", "molecules": "Si₃H₆NF₃ + H₃O⁺ + 6 H₂O", "energy_without_thermal_terms_by_ωB97M-V_kJ_per_mol": -42.2, "centre": "Si2", "centre's_charge": 2.05, "centre's_neighbours": [{"atoms": "Si2–N5", "group": "N(Si)(Si), which leaves", "length_ang": 1.678, "bond_order": 0.83, "charge": -1.35, "hydrogen_bonds_accepted": 0}, {"atoms": "Si2–F1", "group": "F", "length_ang": 1.601, "bond_order": 0.64, "charge": -0.57, "hydrogen_bonds_accepted": 0, "angle_from_the_leaving_atom": 110}, {"atoms": "Si2–F3", "group": "F", "length_ang": 1.587, "bond_order": 0.66, "charge": -0.56, "hydrogen_bonds_accepted": 0, "angle_from_the_leaving_atom": 114}, {"atoms": "Si2–F4", "group": "F", "length_ang": 1.592, "bond_order": 0.65, "charge": -0.56, "hydrogen_bonds_accepted": 0, "angle_from_the_leaving_atom": 116}]}, {"point": "saddle 1", "what": "Between the two ends of its descents, Si2–O9 forms.", "unstable_mode_per_cm": "123i", "that_mode_mostly_changes": ["Si2–O9"], "free_energy_at_25_C_kJ_per_mol": {"PBE0-D3(BJ)": 44.7, "r²SCAN-D4": 39.5, "LC-ωPBE-D3(BJ)": 46.7, "ωB97M-V in C-PCM": 52.4}, "energy_without_thermal_terms_by_ωB97M-V_kJ_per_mol": -38.4, "centre": "Si2", "centre's_charge": 2.01, "centre's_neighbours": [{"atoms": "Si2–N5", "group": "N(Si)(Si), which leaves", "length_ang": 1.692, "bond_order": 0.8, "charge": -1.35, "hydrogen_bonds_accepted": 0}, {"atoms": "Si2–F1", "group": "F", "length_ang": 1.633, "bond_order": 0.59, "charge": -0.59, "hydrogen_bonds_accepted": 0, "angle_from_the_leaving_atom": 102}, {"atoms": "Si2–F3", "group": "F", "length_ang": 1.599, "bond_order": 0.65, "charge": -0.57, "hydrogen_bonds_accepted": 0, "angle_from_the_leaving_atom": 119}, {"atoms": "Si2–F4", "group": "F", "length_ang": 1.606, "bond_order": 0.63, "charge": -0.57, "hydrogen_bonds_accepted": 0, "angle_from_the_leaving_atom": 120}, {"atoms": "Si2–O9", "group": "OH₂", "length_ang": 2.3, "bond_order": 0.2, "charge": -0.7, "hydrogen_bonds_accepted": 1, "angle_from_the_leaving_atom": 88}], "other_imaginary_modes_counted_as_real_per_cm": ["4i"]}, {"point": "intermediate 1", "what": "an adduct", "molecules": "Si₃H₈NOF₃ + H₃O⁺ + 5 H₂O", "free_energy_at_25_C_kJ_per_mol": {"ωB97M-V": 25.5, "PBE0-D3(BJ)": 27.2, "r²SCAN-D4": 17.9, "LC-ωPBE-D3(BJ)": 28.7, "ωB97M-V in C-PCM": 44.4}, "energy_without_thermal_terms_by_ωB97M-V_kJ_per_mol": -63.5, "centre": "Si2", "centre's_charge": 1.96, "centre's_neighbours": [{"atoms": "Si2–N5", "group": "N(Si)(Si), which leaves", "length_ang": 1.726, "bond_order": 0.77, "charge": -1.33, "hydrogen_bonds_accepted": 0}, {"atoms": "Si2–F1", "group": "F", "length_ang": 1.648, "bond_order": 0.58, "charge": -0.57, "hydrogen_bonds_accepted": 1, "angle_from_the_leaving_atom": 121}, {"atoms": "Si2–F3", "group": "F", "length_ang": 1.685, "bond_order": 0.51, "charge": -0.62, "hydrogen_bonds_accepted": 0, "angle_from_the_leaving_atom": 94}, {"atoms": "Si2–F4", "group": "F", "length_ang": 1.709, "bond_order": 0.48, "charge": -0.6, "hydrogen_bonds_accepted": 1, "angle_from_the_leaving_atom": 93}, {"atoms": "Si2–O9", "group": "OH₂", "length_ang": 1.724, "bond_order": 0.57, "charge": -0.72, "hydrogen_bonds_accepted": 0, "angle_from_the_leaving_atom": 123}]}, {"point": "saddle 2", "what": "Between the two ends of its descents, H26 moves from O9 to O10.", "unstable_mode_per_cm": "452i", "that_mode_mostly_changes": ["O9–H26", "O10–H26"], "free_energy_at_25_C_kJ_per_mol": {"ωB97M-V": 27.4, "PBE0-D3(BJ)": 27.1, "r²SCAN-D4": 16.8, "LC-ωPBE-D3(BJ)": 29.6, "ωB97M-V in C-PCM": 48.2}, "energy_without_thermal_terms_by_ωB97M-V_kJ_per_mol": -58.9, "note": "By ωB97M-V, with the thermal terms, it lies under a neighbouring minimum, and so is no barrier from that side.", "centre": "Si2", "centre's_charge": 1.95, "centre's_neighbours": [{"atoms": "Si2–N5", "group": "N(Si)(Si), which leaves", "length_ang": 1.731, "bond_order": 0.76, "charge": -1.32, "hydrogen_bonds_accepted": 0}, {"atoms": "Si2–F1", "group": "F", "length_ang": 1.653, "bond_order": 0.57, "charge": -0.58, "hydrogen_bonds_accepted": 1, "angle_from_the_leaving_atom": 121}, {"atoms": "Si2–F3", "group": "F", "length_ang": 1.692, "bond_order": 0.51, "charge": -0.62, "hydrogen_bonds_accepted": 0, "angle_from_the_leaving_atom": 93}, {"atoms": "Si2–F4", "group": "F", "length_ang": 1.723, "bond_order": 0.47, "charge": -0.6, "hydrogen_bonds_accepted": 1, "angle_from_the_leaving_atom": 92}, {"atoms": "Si2–O9", "group": "OH", "length_ang": 1.7, "bond_order": 0.62, "charge": -0.78, "hydrogen_bonds_accepted": 1, "angle_from_the_leaving_atom": 124}], "other_changing_bonds": [{"atoms": "O9–H26", "length_ang": 1.218, "bond_order": 0.4}, {"atoms": "O10–H26", "length_ang": 1.196, "bond_order": 0.43}]}, {"point": "intermediate 2", "what": "an adduct", "molecules": "Si₃H₇NOF₃⁻ + 2 H₃O⁺ + 4 H₂O", "free_energy_at_25_C_kJ_per_mol": {"ωB97M-V": 28.5, "PBE0-D3(BJ)": 28.3, "r²SCAN-D4": 20.0, "LC-ωPBE-D3(BJ)": 31.5, "ωB97M-V in C-PCM": 55.9}, "energy_without_thermal_terms_by_ωB97M-V_kJ_per_mol": -68.3, "centre": "Si2", "centre's_charge": 1.94, "centre's_neighbours": [{"atoms": "Si2–N5", "group": "N(Si)(Si), which leaves", "length_ang": 1.735, "bond_order": 0.74, "charge": -1.33, "hydrogen_bonds_accepted": 0}, {"atoms": "Si2–F1", "group": "F", "length_ang": 1.735, "bond_order": 0.47, "charge": -0.6, "hydrogen_bonds_accepted": 1, "angle_from_the_leaving_atom": 92}, {"atoms": "Si2–F3", "group": "F", "length_ang": 1.653, "bond_order": 0.57, "charge": -0.58, "hydrogen_bonds_accepted": 1, "angle_from_the_leaving_atom": 119}, {"atoms": "Si2–F4", "group": "F", "length_ang": 1.718, "bond_order": 0.47, "charge": -0.59, "hydrogen_bonds_accepted": 1, "angle_from_the_leaving_atom": 92}, {"atoms": "Si2–O9", "group": "OH", "length_ang": 1.677, "bond_order": 0.69, "charge": -0.87, "hydrogen_bonds_accepted": 1, "angle_from_the_leaving_atom": 124}]}, {"point": "saddle 3", "what": "Between the two ends of its descents, H32 moves from O13 to N5.", "unstable_mode_per_cm": "1020i", "that_mode_mostly_changes": ["N5–H32", "O13–H32"], "free_energy_at_25_C_kJ_per_mol": {"ωB97M-V": 39.8, "PBE0-D3(BJ)": 35.0, "r²SCAN-D4": 26.6, "LC-ωPBE-D3(BJ)": 35.4, "ωB97M-V in C-PCM": 52.1}, "energy_without_thermal_terms_by_ωB97M-V_kJ_per_mol": -44.6, "centre": "Si2", "centre's_charge": 1.97, "centre's_neighbours": [{"atoms": "Si2–N5", "group": "NH(Si)(Si), which leaves", "length_ang": 1.818, "bond_order": 0.59, "charge": -1.22, "hydrogen_bonds_accepted": 0}, {"atoms": "Si2–F1", "group": "F", "length_ang": 1.7, "bond_order": 0.5, "charge": -0.62, "hydrogen_bonds_accepted": 0, "angle_from_the_leaving_atom": 90}, {"atoms": "Si2–F3", "group": "F", "length_ang": 1.695, "bond_order": 0.5, "charge": -0.63, "hydrogen_bonds_accepted": 0, "angle_from_the_leaving_atom": 89}, {"atoms": "Si2–F4", "group": "F", "length_ang": 1.634, "bond_order": 0.61, "charge": -0.59, "hydrogen_bonds_accepted": 0, "angle_from_the_leaving_atom": 119}, {"atoms": "Si2–O9", "group": "OH", "length_ang": 1.664, "bond_order": 0.7, "charge": -0.85, "hydrogen_bonds_accepted": 1, "angle_from_the_leaving_atom": 119}], "other_changing_bonds": [{"atoms": "N5–H32", "length_ang": 1.287, "bond_order": 0.43}, {"atoms": "O13–H32", "length_ang": 1.241, "bond_order": 0.4}]}, {"point": "intermediate 3", "what": "an adduct", "molecules": "Si₃H₈NOF₃ + H₃O⁺ + 5 H₂O", "free_energy_at_25_C_kJ_per_mol": {"ωB97M-V": 16.8, "PBE0-D3(BJ)": 17.8, "r²SCAN-D4": 12.9, "LC-ωPBE-D3(BJ)": 15.6, "ωB97M-V in C-PCM": 24.8}, "energy_without_thermal_terms_by_ωB97M-V_kJ_per_mol": -75.1, "centre": "Si2", "centre's_charge": 1.99, "centre's_neighbours": [{"atoms": "Si2–N5", "group": "NH(Si)(Si), which leaves", "length_ang": 1.951, "bond_order": 0.46, "charge": -1.11, "hydrogen_bonds_accepted": 0}, {"atoms": "Si2–F1", "group": "F", "length_ang": 1.623, "bond_order": 0.61, "charge": -0.58, "hydrogen_bonds_accepted": 0, "angle_from_the_leaving_atom": 88}, {"atoms": "Si2–F3", "group": "F", "length_ang": 1.626, "bond_order": 0.6, "charge": -0.58, "hydrogen_bonds_accepted": 0, "angle_from_the_leaving_atom": 88}, {"atoms": "Si2–F4", "group": "F", "length_ang": 1.689, "bond_order": 0.54, "charge": -0.6, "hydrogen_bonds_accepted": 1, "angle_from_the_leaving_atom": 178}, {"atoms": "Si2–O9", "group": "OH", "length_ang": 1.653, "bond_order": 0.71, "charge": -0.87, "hydrogen_bonds_accepted": 1, "angle_from_the_leaving_atom": 88}]}, {"point": "saddle 4", "what": "Between the two ends of its descents, Si2–N5 breaks.", "unstable_mode_per_cm": "39i", "that_mode_mostly_changes": ["Si2–N5"], "free_energy_at_25_C_kJ_per_mol": {"ωB97M-V": 24.2, "PBE0-D3(BJ)": 25.8, "r²SCAN-D4": 17.2, "LC-ωPBE-D3(BJ)": 29.7, "ωB97M-V in C-PCM": 30.9}, "energy_without_thermal_terms_by_ωB97M-V_kJ_per_mol": -58.4, "centre": "Si2", "centre's_charge": 2.06, "centre's_neighbours": [{"atoms": "Si2–N5", "group": "NH(Si)(Si), which leaves", "length_ang": 2.479, "bond_order": 0.19, "charge": -1.14, "hydrogen_bonds_accepted": 0}, {"atoms": "Si2–F1", "group": "F", "length_ang": 1.596, "bond_order": 0.64, "charge": -0.57, "hydrogen_bonds_accepted": 0, "angle_from_the_leaving_atom": 80}, {"atoms": "Si2–F3", "group": "F", "length_ang": 1.599, "bond_order": 0.64, "charge": -0.56, "hydrogen_bonds_accepted": 0, "angle_from_the_leaving_atom": 79}, {"atoms": "Si2–F4", "group": "F", "length_ang": 1.629, "bond_order": 0.6, "charge": -0.58, "hydrogen_bonds_accepted": 1, "angle_from_the_leaving_atom": 176}, {"atoms": "Si2–O9", "group": "OH", "length_ang": 1.607, "bond_order": 0.79, "charge": -0.9, "hydrogen_bonds_accepted": 1, "angle_from_the_leaving_atom": 81}], "other_imaginary_modes_counted_as_real_per_cm": ["17i"]}, {"point": "the products' complex", "molecules": "SiH₂O₂F₃⁻ + Si₂H₈N⁺ + H₃O⁺ + 4 H₂O", "energy_without_thermal_terms_by_ωB97M-V_kJ_per_mol": -92.6, "centre": "Si2", "centre's_charge": 2.0, "centre's_neighbours": [{"atoms": "Si2–N5", "group": "NH₂(Si)(Si), which leaves", "length_ang": 4.147, "bond_order": 0, "charge": -0.96, "hydrogen_bonds_accepted": 0}, {"atoms": "Si2–F1", "group": "F", "length_ang": 1.732, "bond_order": 0.47, "charge": -0.62, "hydrogen_bonds_accepted": 1}, {"atoms": "Si2–F3", "group": "F", "length_ang": 1.637, "bond_order": 0.6, "charge": -0.6, "hydrogen_bonds_accepted": 0}, {"atoms": "Si2–F4", "group": "F", "length_ang": 1.693, "bond_order": 0.51, "charge": -0.65, "hydrogen_bonds_accepted": 0}, {"atoms": "Si2–O11", "group": "OH", "length_ang": 1.661, "bond_order": 0.69, "charge": -0.89, "hydrogen_bonds_accepted": 1}, {"atoms": "Si2–O12", "group": "OH", "length_ang": 1.677, "bond_order": 0.68, "charge": -0.89, "hydrogen_bonds_accepted": 1}]}], "barrier": {"range_over_the_methods_kJ_per_mol": 16.4, "that_range_as_percent_of_ωB97M-V's_barrier": 39, "by_ωB97M-V_it_runs": "from the separate reactants to saddle 1", "its_parts_by_ωB97M-V_kJ_per_mol": {"energy_in_a_vacuum": -25.2, "the_continuum": -13.2, "zero_point_energy": 15.4, "thermal_enthalpy": -5.7, "minus_T_times_entropy": 71.3}, "the_same_rise_by_the_structures'_B3LYP-D4_kJ_per_mol": 45.3}, "rates": [{"celsius": 25, "log10_of_the_rate_per_second_with_1_mol_per_L_of_etchant": {"ωB97M-V": 5.3, "PBE0-D3(BJ)": 5.0, "r²SCAN-D4": 5.9, "LC-ωPBE-D3(BJ)": 4.6, "ωB97M-V in C-PCM": 3.0}, "log10_of_the_dilute_rate_constant_from_the_separate_reactants_by_ωB97M-V_L_per_mol_s": 5.3}, {"celsius": 80, "barrier_by_ωB97M-V_kJ_per_mol": 55.5, "log10_of_the_rate_per_second_with_1_mol_per_L_of_etchant": {"ωB97M-V": 4.7, "PBE0-D3(BJ)": 4.3, "r²SCAN-D4": 5.1, "LC-ωPBE-D3(BJ)": 4.0}}, {"celsius": 160, "barrier_by_ωB97M-V_kJ_per_mol": 75.8, "log10_of_the_rate_per_second_with_1_mol_per_L_of_etchant": {"ωB97M-V": 3.8, "PBE0-D3(BJ)": 3.7, "r²SCAN-D4": 4.4, "LC-ωPBE-D3(BJ)": 3.5, "ωB97M-V in C-PCM": 1.9}}], "net_reaction": {"about": "That bond's reaction with the neutral reagent, between separate molecules in the continuum with no explicit water, each at 1 mol/L but for water, which is pure. Against eight measured equilibria, ωB97M-V's net reactions are 28 kJ/mol (109%) too favourable for the four in which HF replaces a borate's OH, and 6 (47%) off on average for the rest.", "smiles": "F[Si](F)(F)N([SiH3])[SiH3] + O >> O[Si](F)(F)F + [SiH3]N[SiH3]", "free_energy_at_25_C_kJ_per_mol": {"ωB97M-V": -38.2, "PBE0-D3(BJ)": -36.5, "r²SCAN-D4": -42.2, "LC-ωPBE-D3(BJ)": -33.6, "CCSD(T)": -39.1, "ωB97M-V in C-PCM": -42.2}, "energy_without_thermal_terms_by_ωB97M-V_kJ_per_mol": -18.8}, "other_saddles_or_held_points": {"about": "These are the structures' own B3LYP-D4 energies, with no thermal terms, above the reactants' complex. None is on the paths above.", "list": [{"between": ["an adduct", "an adduct"], "is_a_saddle": true, "energy_kJ_per_mol": -35.1, "changing_bonds_ang": ["O–H 1.18", "O–H 1.24"]}, {"between": ["an adduct", "an adduct"], "is_a_saddle": true, "energy_kJ_per_mol": -19.6, "changing_bonds_ang": ["O–H 1.20", "O–H 1.22"]}, {"between": ["the products' complex", "an adduct"], "is_a_saddle": true, "energy_kJ_per_mol": -17.7, "changing_bonds_ang": ["Si–N 3.08"]}, {"between": ["the products' complex", "an adduct"], "is_a_saddle": true, "energy_kJ_per_mol": -14.6, "changing_bonds_ang": ["Si–N 3.29"]}, {"between": ["intermediate 3", "an adduct"], "is_a_saddle": true, "energy_kJ_per_mol": -6.1, "changing_bonds_ang": ["Si–O 2.73"]}, {"between": ["intermediate 3", "an adduct"], "is_a_saddle": true, "energy_kJ_per_mol": 10.7, "changing_bonds_ang": ["O–H 1.28", "O–H 1.14"]}, {"between": ["intermediate 1", "an adduct"], "is_a_saddle": true, "energy_kJ_per_mol": 18.9, "changing_bonds_ang": ["N–H 1.28", "O–H 1.53", "O–H 1.25", "O–H 1.03"]}, {"between": ["the reactants' complex", "intermediate 2"], "is_a_saddle": true, "energy_kJ_per_mol": 28.1, "changing_bonds_ang": ["Si–O 2.30", "O–H 1.02"]}]}, "starts_in_the_search": 9289, "series": ["Si–N(SiH₃)₂, with NH₂ or F on the centre, in which what changes is the number of F groups on the centre", "SiF₃ bound to N, in which what changes is the group that leaves", "SiF₃ bound to SiH₃ through a bridge, in which what changes is the bridge", "SiF₃–N(SiH₃)₂ with each etchant"], "structures_ang": {"the separate cluster": ["F -1.927 -1.935 0.408", "Si -1.650 -0.385 0.175", "F -2.467 0.034 -1.125", "F -2.358 0.335 1.406", "N -0.030 0.000 -0.006", "Si 1.137 -0.373 1.275", "Si 0.601 0.782 -1.466", "H 1.771 0.876 1.752", "H 2.174 -1.291 0.753", "H 0.373 -1.018 2.368", "H 2.046 0.982 -1.212", "H 0.401 -0.089 -2.646", "H -0.073 2.082 -1.682"], "the reactants' complex": ["F 3.498 0.661 -0.949", "Si 2.169 0.996 -0.123", "F 2.676 1.470 1.305", "F 1.502 -0.439 0.055", "N 1.260 2.138 -0.951", "Si 1.097 2.047 -2.713", "Si 0.440 3.520 -0.208", "O -0.957 -1.390 -2.132", "O -0.230 1.115 1.657", "O 0.673 -1.046 2.984", "O -2.004 0.166 -0.193", "O -2.840 -1.894 1.344", "O 0.647 -3.111 -0.608", "O -0.531 -2.896 1.735", "H 1.297 0.637 -3.122", "H -0.270 2.501 -3.056", "H 2.092 2.914 -3.382", "H 1.036 3.818 1.109", "H 0.661 4.661 -1.132", "H -1.016 3.292 -0.101", "H -0.371 -2.023 -1.662", "H 0.389 -0.995 3.910", "H -0.025 -2.158 2.267", "H -0.394 -0.981 -2.807", "H -0.690 1.740 2.237", "H -0.071 -3.005 0.844", "H 0.342 -0.210 2.552", "H -2.616 0.810 -0.581", "H -1.596 -0.322 -0.959", "H -2.658 -1.114 0.756", "H -3.444 -2.466 0.845", "H 0.806 -4.016 -0.921", "H 1.522 -2.690 -0.569", "H -1.484 -2.533 1.557", "H -0.912 0.803 1.012"], "saddle 1": ["F 3.443 0.916 -0.721", "Si 2.020 1.088 0.062", "F 2.590 1.659 1.443", "F 1.654 -0.475 0.098", "N 1.176 2.123 -0.976", "Si 1.476 1.996 -2.710", "Si 0.123 3.431 -0.461", "O -1.187 -1.188 -2.020", "O 0.152 1.020 1.402", "O 0.694 -1.218 2.981", "O -2.019 0.179 0.131", "O -2.891 -2.005 1.475", "O 0.527 -2.963 -0.703", "O -0.568 -3.017 1.683", "H 1.699 0.575 -3.060", "H 0.262 2.497 -3.396", "H 2.643 2.806 -3.133", "H 0.507 3.882 0.894", "H 0.313 4.540 -1.426", "H -1.304 3.035 -0.471", "H -0.564 -1.848 -1.641", "H 0.334 -1.079 3.872", "H -0.051 -2.312 2.236", "H -0.682 -0.726 -2.706", "H -0.062 1.723 2.036", "H -0.146 -3.042 0.765", "H 0.511 -0.384 2.487", "H -2.613 0.901 -0.126", "H -1.712 -0.241 -0.720", "H -2.704 -1.170 0.972", "H -3.507 -2.513 0.924", "H 0.769 -3.816 -1.096", "H 1.355 -2.457 -0.631", "H -1.534 -2.658 1.578", "H -0.703 0.741 0.959"], "intermediate 1": ["F -0.222 0.424 2.090", "Si -0.313 -0.864 1.065", "F 1.184 -1.400 1.624", "F -1.722 -0.176 0.386", "N -1.138 -2.311 1.517", "Si -2.836 -2.507 1.123", "Si -0.252 -3.568 2.364", "O -0.514 0.409 -2.613", "O 0.437 -0.644 -0.472", "O 2.868 -0.324 -0.939", "O 0.782 3.110 -0.708", "O 1.918 1.686 -2.554", "O 1.748 2.332 1.522", "O -1.659 2.245 -0.918", "H -3.082 -2.449 -0.338", "H -3.251 -3.850 1.594", "H -3.696 -1.506 1.799", "H -1.213 -4.651 2.685", "H 0.828 -4.155 1.536", "H 0.323 -3.084 3.642", "H -1.012 -0.146 -3.232", "H 2.761 0.445 -1.549", "H -2.403 2.864 -0.849", "H -1.125 1.114 -2.303", "H -0.030 -0.267 -1.300", "H 1.481 -0.578 -0.599", "H 3.353 0.017 -0.170", "H -0.190 2.812 -0.749", "H 1.279 2.609 -1.444", "H 2.298 2.124 -3.331", "H 1.115 1.205 -2.861", "H 1.102 1.717 1.919", "H 1.859 3.049 2.167", "H -1.848 1.505 -0.304", "H 1.171 2.814 0.200"], "saddle 2": ["F -0.148 0.416 2.031", "Si -0.269 -0.905 1.045", "F 1.202 -1.469 1.659", "F -1.691 -0.201 0.371", "N -1.139 -2.312 1.554", "Si -2.839 -2.475 1.160", "Si -0.295 -3.553 2.460", "O -0.499 0.368 -2.671", "O 0.487 -0.754 -0.470", "O 2.785 -0.154 -0.880", "O 0.765 3.124 -0.752", "O 1.886 1.657 -2.592", "O 1.797 2.329 1.442", "O -1.642 2.191 -0.924", "H -3.287 -3.798 1.658", "H -3.683 -1.445 1.814", "H -3.085 -2.445 -0.302", "H -1.286 -4.597 2.818", "H 0.777 -4.209 1.671", "H 0.282 -3.037 3.724", "H -0.977 -0.147 -3.339", "H 2.645 0.569 -1.558", "H -2.399 2.787 -0.810", "H -1.118 1.058 -2.350", "H -0.004 -0.390 -1.263", "H 1.669 -0.500 -0.621", "H 3.171 0.273 -0.095", "H -0.202 2.796 -0.778", "H 1.256 2.634 -1.492", "H 2.300 2.033 -3.384", "H 1.073 1.173 -2.882", "H 1.165 1.696 1.836", "H 1.911 3.032 2.101", "H -1.788 1.428 -0.325", "H 1.180 2.828 0.146"], "intermediate 2": ["F -0.982 1.073 1.543", "Si 0.406 0.919 0.514", "F 0.476 -0.678 0.935", "F 1.732 0.652 -0.546", "N 1.302 2.066 1.459", "Si 0.501 2.934 2.752", "Si 2.994 2.338 1.103", "O -3.426 0.137 0.777", "O -0.522 1.324 -0.822", "O -2.807 -1.654 -0.903", "O 0.386 -2.587 -2.236", "O -0.779 -2.986 0.089", "O 2.652 -1.590 -1.731", "O -1.187 -0.552 -2.631", "H -0.692 3.676 2.278", "H 0.107 2.059 3.883", "H 1.461 3.935 3.280", "H 3.211 2.968 -0.223", "H 3.524 3.269 2.129", "H 3.796 1.093 1.181", "H -2.592 0.476 1.168", "H -2.297 -1.195 -1.648", "H -0.862 0.216 -2.089", "H -3.950 -0.204 1.519", "H -1.416 1.630 -0.609", "H -3.078 -0.928 -0.206", "H -2.125 -2.251 -0.458", "H 1.343 -2.219 -2.032", "H -0.182 -1.791 -2.507", "H -0.320 -2.321 0.640", "H -0.820 -3.808 0.603", "H 2.416 -0.774 -1.237", "H 3.173 -2.129 -1.114", "H -1.436 -0.211 -3.505", "H -0.005 -2.886 -1.357"], "saddle 3": ["F -2.011 -1.699 -1.170", "Si -0.434 -1.930 -0.579", "F 1.123 -2.205 0.031", "F -0.533 -3.508 -0.994", "N -0.969 -1.423 1.083", "Si -2.705 -0.990 1.290", "Si -0.245 -2.403 2.413", "O -1.550 1.020 -2.673", "O 0.182 -0.791 -1.624", "O 2.420 0.401 -1.344", "O -0.591 2.463 -0.548", "O 1.810 2.829 -1.780", "O 0.129 0.827 1.422", "O 2.807 0.374 1.262", "H -3.576 -2.163 1.075", "H -2.834 -0.542 2.696", "H -3.041 0.142 0.407", "H -1.206 -2.350 3.538", "H -0.081 -3.805 1.983", "H 1.037 -1.800 2.825", "H -1.364 1.424 -3.536", "H 2.222 1.401 -1.541", "H 3.440 1.020 1.617", "H -2.483 0.754 -2.709", "H -0.469 -0.221 -2.101", "H 1.531 -0.106 -1.464", "H 2.648 0.351 -0.365", "H -1.175 3.192 -0.286", "H -1.051 1.991 -1.285", "H 2.394 3.455 -1.323", "H 0.943 2.870 -1.302", "H -0.388 -0.284 1.231", "H -0.135 1.453 0.684", "H 3.038 -0.477 1.672", "H 1.115 0.730 1.396"], "intermediate 3": ["F -1.811 0.335 -0.715", "Si -1.388 -1.227 -0.839", "F -2.541 -2.327 -0.515", "F -1.797 -1.229 -2.477", "N -0.959 -1.194 1.065", "Si -2.417 -1.153 2.148", "Si 0.243 -2.455 1.584", "O 0.941 2.042 -2.155", "O 0.171 -1.697 -1.126", "O -0.778 1.017 -3.807", "O 2.977 0.843 1.499", "O 2.281 0.164 -1.095", "O 0.286 1.284 1.732", "O -0.212 3.167 -0.168", "H -1.998 -0.474 3.391", "H -3.493 -0.406 1.470", "H -2.801 -2.553 2.416", "H 1.602 -1.979 1.279", "H 0.069 -2.585 3.051", "H -0.103 -3.728 0.927", "H 0.430 2.506 -1.390", "H 2.575 0.403 -0.185", "H -1.171 3.261 -0.280", "H 0.268 1.622 -2.795", "H 0.370 -1.978 -2.034", "H -0.369 0.766 -4.650", "H -1.175 0.194 -3.457", "H 3.352 0.122 2.030", "H 3.579 1.594 1.623", "H 1.617 -0.546 -0.979", "H 1.504 1.282 -1.724", "H -0.479 -0.274 1.231", "H 0.052 1.532 2.639", "H -0.093 2.514 0.570", "H 1.266 1.155 1.736"], "saddle 4": ["F -0.178 1.625 2.051", "Si -0.147 1.838 0.470", "F 0.234 3.328 0.033", "F -1.751 1.944 0.205", "N 2.284 1.845 0.957", "Si 3.156 1.501 -0.548", "Si 2.723 3.308 1.850", "O -0.810 -3.211 -2.104", "O 0.303 0.584 -0.429", "O -2.770 -2.075 1.346", "O -1.322 -0.527 -2.144", "O -0.701 -3.284 0.452", "O -3.474 -0.201 -0.531", "O 1.238 -1.670 0.930", "H 4.555 1.990 -0.433", "H 3.171 0.043 -0.779", "H 2.507 2.223 -1.662", "H 1.620 3.711 2.747", "H 3.949 3.079 2.653", "H 2.984 4.359 0.841", "H -0.331 0.187 -1.113", "H 0.095 -2.672 0.665", "H -1.548 -2.817 0.809", "H -1.024 -2.255 -2.250", "H 2.083 -1.969 0.559", "H -3.519 -2.667 1.516", "H -3.094 -1.416 0.683", "H -2.203 -0.427 -1.700", "H -1.390 -0.055 -2.989", "H -0.775 -3.312 -0.574", "H -1.544 -3.708 -2.496", "H -3.231 0.675 -0.182", "H -4.399 -0.128 -0.814", "H 0.995 -0.871 0.411", "H 2.311 1.023 1.572"], "the products' complex": ["F 0.789 -2.421 0.864", "Si 1.896 -1.722 -0.270", "F 3.128 -2.266 0.660", "F 3.001 -1.062 -1.370", "N -0.370 1.082 1.781", "Si -1.462 0.172 2.924", "Si 0.751 2.345 2.482", "O 0.023 -1.128 -3.335", "O -1.855 -0.451 -1.741", "O -1.790 -2.339 -0.007", "O 1.233 -0.236 0.062", "O 1.302 -2.707 -1.492", "O 1.423 2.024 -1.482", "O -1.220 1.881 -0.789", "H -0.620 -0.868 3.543", "H -2.560 -0.383 2.113", "H -1.935 1.164 3.910", "H 1.452 1.676 3.595", "H -0.110 3.448 2.946", "H 1.658 2.747 1.393", "H 1.661 1.966 -2.421", "H -0.285 -1.623 -4.110", "H -1.119 -0.707 -2.418", "H 0.235 0.406 1.218", "H -1.625 0.462 -1.353", "H -2.449 -2.287 0.702", "H -1.840 -1.159 -0.997", "H 1.488 0.512 -0.523", "H 1.954 2.754 -1.126", "H 0.540 -1.772 -2.791", "H 0.617 -3.332 -1.211", "H -0.914 -2.381 0.437", "H -0.926 1.524 1.011", "H -1.772 2.616 -1.098", "H -0.301 2.064 -1.107"]}, "run_times": ["search by a learned potential (OrbMol-v2) plus a model of solvation (35 atoms): 855 s on 32 vCPUs (AMD EPYC).", "convergence of saddles, with the descents to their ends, by B3LYP-D4 in C-PCM water, in PySCF, 13 runs (35 atoms): 490 to 1,834 s each on 16 vCPUs (AMD EPYC, Intel Xeon).", "relaxation of the lowest candidates by B3LYP-D4 in C-PCM water, in PySCF, 6 runs (35 atoms): 62 to 838 s each on 16 vCPUs (AMD EPYC, Intel Xeon).", "vibrations by B3LYP-D4 in C-PCM water, in PySCF, 9 runs (35 atoms): 1,006 to 2,028 s each on 32 vCPUs (AMD EPYC, Intel Xeon).", "def2-TZVPD single points in PySCF, in four functionals in SMD water, and in ωB97M-V also in C-PCM and a vacuum, 15 runs (35 atoms): 689 to 1,528 s each on 8 vCPUs (AMD EPYC, Intel Xeon).", "search by a learned potential (OrbMol-v2) plus a model of solvation, 2 runs (13 to 22 atoms): 105 to 898 s each on 16 vCPUs (AMD EPYC).", "relaxation of the lowest candidates by B3LYP-D4 in C-PCM water, in PySCF, 5 runs (3 to 22 atoms): 16 to 239 s each on 4 vCPUs (AMD EPYC).", "vibrations by B3LYP-D4 in C-PCM water, in PySCF, 2 runs (13 to 22 atoms): 154 to 265 s each on 16 vCPUs (AMD EPYC, Intel Xeon).", "search by a learned potential (OrbMol-v2) plus a model of solvation, 3 runs (3 to 10 atoms): 10 to 133 s each on 4 vCPUs (AMD EPYC).", "vibrations by B3LYP-D4 in C-PCM water, in PySCF, 3 runs (3 to 10 atoms): 7 to 86 s each on 4 vCPUs (AMD EPYC).", "def2-TZVPD single points in PySCF, in four functionals in SMD water, and in ωB97M-V also in C-PCM and a vacuum, 5 runs (3 to 22 atoms): 18 to 389 s each on 4 vCPUs (AMD EPYC, Intel Xeon)."]}